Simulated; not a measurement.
{"property": "core-level binding energies and their shifts (XPS)", "surface": "Si₀.₅Ge₀.₅(100)-(2×1), with one H on each dimer atom", "species": "AlEt3 (triethylaluminium), after a reaction on the surface. It is split into C4H10Al (bonded to the surface's Ge) and C2H5 (bonded to the surface's Si). Within the adsorbate 1 Al–C bond opened. Within the slab 1 Ge–Si bond opened.", "structure_from": "r²SCAN+rVV10 in our DFT code relaxed it, after a search with a learned potential. That search was for the whole adsorbate and met this product on the way, so other products may lie lower, and the barrier to it wasn't calculated. In that functional it lies at -0.98 eV from the clean slab and the free adsorbate.", "series": ["Core levels of the products of the adsorption of compounds of Al on Si₀.₅Ge₀.₅(100)-(2×1), with one H on each dimer atom, changing the ligands", "Core levels of the products of the adsorption of AlEt3 on H-ended (100) faces, changing the semiconductor", "Core levels of the products of the adsorption of AlEt3 on Si₀.₅Ge₀.₅(100), changing how the surface is ended"], "slab": "The slab was cut from the bulk crystal, with 7 atomic layers and an H-capped back. The lowest 2 layers and their H are held. Here its cell has 28 Si, 28 Ge, 39 H, Al and 6 C in all, on 1.22 nm², which makes 0.82 of the added species per nm². The alloy is one random arrangement, with each layer half Ge and every dimer Si–Ge, whereas Ge gathers at a real face.", "definition": "A binding energy is the energy that takes one electron out of that atom's core shell, with the other electrons relaxed and the nuclei held, as in the main line of an X-ray photoelectron spectrum (XPS). It counts from the clean face's vacuum level, with the substrate's own lines held where they are on the clean face, as spectra are aligned in practice. A measured spectrum counts from the sample's Fermi level, and so lies several eV lower, so it's the distances between the lines here, the substrate's included, that compare with one. A shift is this line less the other, so that a positive one is a higher binding energy. Its initial-state part is the change in the depth of the shell's Kohn–Sham level without a hole, and its final-state part is the rest, which is negative where the hole is better screened. Satellites, multiplets and vibrations are left out.", "method": "Plane-wave PAW DFT in VASP 6.6.1, in r²SCAN, HSE06 and PBEsol, all on that one structure, with a cutoff of 450 eV, real-space projectors, Gaussian smearing of 0.05 eV, a shifted 2×2 mesh, and the Coulomb kernel cut off across the vacuum. The PAW files are Si_GW, Ge_d, H, Al_GW and C. Each energy is the difference of two self-consistent total energies, with and without the hole (ΔSCF). The hole is spherical and has no spin, and the rest of the core is frozen. The runs have no spin. The electron leaves the slab. Our own classical correction turns the thin slab, with a hole in every cell, into a thick solid with one hole. It treats the hole as a charge in a layered dielectric (after Komsa and Pasquarello, Phys. Rev. Lett. 110, 095505, 2013), whose permittivity is the slab's own answer to a field in r²SCAN. With a hole the bands' fillings are held, with few or no empty bands, so VASP's warnings of too few bands and of their order are expected. The energy is minimised until a step gains under 3 meV, or for at most 16 steps (twice, if those still gain over 30), in PBEsol from the ground state's orbitals, and then in each other functional from the last one's. That aims at the state which grows out of the ground state, though where the hole pulls an empty level down, electrons can drift into it. Ge's 3d shell is in the valence, so a hole in its 3p shell stands in for one in 3d. HSE06 took one point of that mesh, plus r²SCAN's change from there to the whole mesh. Charges are Bader's, from critic2, and count the hole's own. They're only a rough guide to a shift, since a hole makes its atom's basin swell, and the border between two atoms of one element moves easily. So a species' gain of Bader electrons overstates what the hole draws from the slab, most of all where its atom is bonded to the surface. A bond here is a distance within about 0.4 Å of the sum of two covalent radii. For H that is 0.3 Å, so a line's fragment may be named without an H that bridges to the surface.", "scale": "The calculation gives only differences, so each functional is made to match one measured line of each element, which no shift depends on: Al 2p3/2 at 72.7 eV from the Fermi level in aluminium (as given by Preobrajenski et al., 2021), with HSE06 made to match r²SCAN on AlCl3 gas instead; C 1s at 290.84 eV in CH4 gas (as given by Wang and Chong, 2025); Si 2p3/2 at 107.1 eV in SiH4 gas (our estimate from the 107.3 eV that Ozaki et al., 2016 give for Si 2p, which we take for the doublet's centre); Ge 3d5/2 at 36.85 eV in GeH4 gas (our estimate from the unresolved doublet's 36.9 eV in Perry and Jolly, 1973, on a later calibration). ", "known_errors": "Our lab check was on bare and ended faces of Si, Ge, diamond and SiC, small organic molecules on Si and Ge, and bare III–V faces. r²SCAN missed 31 measured shifts between two lines of one element in one sample by 0.12 eV on average, or 25% of their mean size (HSE06 by 0.12 eV and PBEsol by 0.14 eV), and by 0.6 at most, and had the right sign in 24 of the 25 of 0.2 eV or more. It missed 6 distances between lines of unlike elements by 0.17 eV on average, or 0.06% (HSE06 by 0.16 eV and PBEsol by 0.24 eV), and by 0.3 at most. In a change of those from one species or surface to another it missed by 0.23 eV, or 25% of the changes' mean size. That met our own marks. It had no case like this one, with such a species on this sort of substrate, so these values' errors may be larger. The scale of Al is set in a metallic crystal, and carries over to other materials less well. On such scales r²SCAN's binding energies of gases were off from measurements by -0.1 to +0.1 eV for Sn, -1.2 to -0.3 eV for Ti, -1.1 to -0.3 eV for Cr, +0.3 to +0.4 eV for Fe and +0.2 to +0.9 eV for Co (at most 0.3%), and no other element was tested. A distance between such a line and another element's has that error too, and shifts between like compounds should be surer. On the molecules by which we chose the PAW files, r²SCAN's shifts differed on average from those of all-electron PySCF, whose whole core relaxes, by 0.15 eV for Al (6%; 6 molecules; 0.09 eV in the final-state part alone), 0.05 eV for C (1%; 10 molecules; 0.03 eV in the final-state part alone), 0.18 eV for Si (7%; 6 molecules; 0.11 eV in the final-state part alone) and 0.04 eV for Ge (1%; 5 molecules; 0.10 eV in the final-state part alone). In tests on a few insulators and semiconductors, a line moved by 0.03 eV on average and 0.16 at most with the holes twice as far apart, at the same coverage (21 holes, in PBEsol); by 0.03 eV on average and 0.10 at most with a thicker slab (9 holes, in PBEsol); by 0.01 eV on average and 0.08 at most with a finer k-mesh (15 holes, in PBEsol); by 0.03 eV on average and 0.13 at most with a cutoff of 600 eV and exact projectors (9 holes, in r²SCAN). Between our thin slabs of one compound, the distance of the substrate's own lines from each other varies by up to about 0.4 eV (0.7 in SrTiO₃). No shift of a surface species from a free molecule was checked against measurements, and such a one also has the error of the face's vacuum level. The lines are for this coverage, and include the field of the species in the other cells. In three PBEsol tests outside metals, a quarter of the coverage moved a line by 0.14 to 0.37 eV, or 14 to 27% of the species' change to the vacuum level. A line also depends on its structure: bonds 0.02 Å shorter moved one molecule's Hf 4f by 0.22 eV.", "substrate": {"about": "Its own lines are of a hole on one atom near the clean slab's middle, which is only 4 Å under its outermost atoms, moved by their initial-state shifts to the mean of that element's atoms there.", "binding_energy_eV": {"Si 2p3/2": {"r²SCAN": 103.95, "HSE06": 104.0, "PBEsol": 104.08}, "Ge 3d5/2": {"r²SCAN": 33.63, "HSE06": 33.68, "PBEsol": 33.69}}, "standard_deviation_of_those_atoms'_levels_in_r²SCAN_eV": {"Si": 0.18, "Ge": 0.12}, "electronic_permittivity_in_the_slab's_middle_in_r²SCAN": 12.3, "change_of_the_vacuum_level_from_the_clean_face's_in_r²SCAN_eV": -0.41}, "lines": [{"line": "Al 2p3/2", "atom": "Al1", "which_is": "Al in C4H10Al, bonded to 2 C, and to Ge of the surface", "atoms_like_it_with_itself": 1, "bond_lengths_ang": {"C": [1.96, 1.97], "surface Ge": [2.48]}, "height_over_the_clean_face's_outermost_heavy_atom_ang": 2.5, "binding_energy_eV": {"r²SCAN": 77.92, "HSE06": 77.89, "PBEsol": 77.84}, "shifts": [{"from": "free AlEt3's Al bonded to 3 C", "eV": {"r²SCAN": -0.99, "HSE06": -0.98, "PBEsol": -1.03}, "initial-state_part_in_r²SCAN_eV": 1.07, "final-state_part_in_r²SCAN_eV": -2.06}], "in_r²SCAN": {"bader_charge_without_and_with_the_hole_e": [2.14, 1.6], "species'_gain_of_bader_electrons_with_the_hole": 0.89, "correction_for_the_hole's_images_already_included_eV": 2.83}}, {"line": "C 1s", "atom": "C2", "which_is": "C in C2H5, bonded to 2 H and C, and to Si of the surface", "atoms_like_it_with_itself": 1, "bond_lengths_ang": {"H": [1.1, 1.1], "C": [1.53], "surface Si": [1.91]}, "height_over_the_clean_face's_outermost_heavy_atom_ang": 1.7, "binding_energy_eV": {"r²SCAN": 289.48, "HSE06": 289.51, "PBEsol": 289.47}, "shifts": [{"from": "free AlEt3's C bonded to 2 H, C and Al", "eV": {"r²SCAN": 0.12, "HSE06": 0.11, "PBEsol": -0.01}, "initial-state_part_in_r²SCAN_eV": 2.08, "final-state_part_in_r²SCAN_eV": -1.96}], "in_r²SCAN": {"bader_charge_without_and_with_the_hole_e": [-0.72, -1.41], "species'_gain_of_bader_electrons_with_the_hole": 0.29, "correction_for_the_hole's_images_already_included_eV": 2.73}}, {"line": "C 1s", "atom": "C3", "which_is": "C in C4H10Al, bonded to 2 H, C and Al", "atoms_like_it_with_itself": 2, "bond_lengths_ang": {"H": [1.1, 1.1], "C": [1.54], "Al": [1.97]}, "height_over_the_clean_face's_outermost_heavy_atom_ang": 3.5, "binding_energy_eV": {"r²SCAN": 288.42, "HSE06": 288.45, "PBEsol": 288.51}, "shifts": [{"from": "free AlEt3's C bonded to 2 H, C and Al", "eV": {"r²SCAN": -0.94, "HSE06": -0.94, "PBEsol": -0.97}, "initial-state_part_in_r²SCAN_eV": 0.53, "final-state_part_in_r²SCAN_eV": -1.47}], "in_r²SCAN": {"bader_charge_without_and_with_the_hole_e": [-0.66, -1.35], "species'_gain_of_bader_electrons_with_the_hole": 0.21, "correction_for_the_hole's_images_already_included_eV": 3.04}}, {"line": "C 1s", "atom": "C4", "which_is": "C in C2H5, bonded to 3 H and C", "atoms_like_it_with_itself": 1, "bond_lengths_ang": {"H": [1.09, 1.09, 1.09], "C": [1.53]}, "height_over_the_clean_face's_outermost_heavy_atom_ang": 2.8, "binding_energy_eV": {"r²SCAN": 289.98, "HSE06": 289.97, "PBEsol": 289.91}, "shifts": [{"from": "free AlEt3's C bonded to 3 H and C", "eV": {"r²SCAN": -0.37, "HSE06": -0.38, "PBEsol": -0.46}, "initial-state_part_in_r²SCAN_eV": 1.13, "final-state_part_in_r²SCAN_eV": -1.5}], "in_r²SCAN": {"bader_charge_without_and_with_the_hole_e": [-0.01, -1.09], "species'_gain_of_bader_electrons_with_the_hole": 0.19, "correction_for_the_hole's_images_already_included_eV": 2.93}}, {"line": "C 1s", "atom": "C5", "which_is": "C in C4H10Al, bonded to 3 H and C", "atoms_like_it_with_itself": 2, "bond_lengths_ang": {"H": [1.09, 1.09, 1.09], "C": [1.54]}, "height_over_the_clean_face's_outermost_heavy_atom_ang": 3.4, "binding_energy_eV": {"r²SCAN": 289.49, "HSE06": 289.49, "PBEsol": 289.47}, "shifts": [{"from": "free AlEt3's C bonded to 3 H and C", "eV": {"r²SCAN": -0.86, "HSE06": -0.86, "PBEsol": -0.89}, "initial-state_part_in_r²SCAN_eV": 0.51, "final-state_part_in_r²SCAN_eV": -1.37}], "in_r²SCAN": {"bader_charge_without_and_with_the_hole_e": [-0.03, -1.09], "species'_gain_of_bader_electrons_with_the_hole": 0.14, "range_of_the_like_atoms'_initial-state_shifts_from_this_one_eV": [0.0, 0.07], "correction_for_the_hole's_images_already_included_eV": 3.08}}, {"line": "Si 2p3/2", "atom": "Si6", "which_is": "surface Si bonded to H, Si and Ge, and to C of the species", "atoms_like_it_with_itself": 1, "bond_lengths_ang": {"H": [1.5], "Si": [2.35], "Ge": [2.4], "species C": [1.91]}, "height_over_the_clean_face's_outermost_heavy_atom_ang": 0.0, "binding_energy_eV": {"r²SCAN": 104.46, "HSE06": 104.5, "PBEsol": 104.48}, "shifts": [{"from": "the substrate's own line", "eV": {"r²SCAN": 0.5, "HSE06": 0.5, "PBEsol": 0.4}, "initial-state_part_in_r²SCAN_eV": 0.05, "final-state_part_in_r²SCAN_eV": 0.45}], "in_r²SCAN": {"bader_charge_without_and_with_the_hole_e": [1.37, 0.25], "correction_for_the_hole's_images_already_included_eV": 2.48}}, {"line": "Ge 3d5/2", "atom": "Ge7", "which_is": "surface Ge bonded to H and 2 Ge, and to Al of the species", "atoms_like_it_with_itself": 1, "bond_lengths_ang": {"H": [1.55], "Ge": [2.44, 2.45], "species Al": [2.48]}, "height_over_the_clean_face's_outermost_heavy_atom_ang": 0.2, "binding_energy_eV": {"r²SCAN": 33.51, "HSE06": 33.57, "PBEsol": 33.56}, "shifts": [{"from": "the substrate's own line", "eV": {"r²SCAN": -0.13, "HSE06": -0.12, "PBEsol": -0.13}, "initial-state_part_in_r²SCAN_eV": -0.34, "final-state_part_in_r²SCAN_eV": 0.21}], "in_r²SCAN": {"bader_charge_without_and_with_the_hole_e": [-0.23, -0.35], "correction_for_the_hole's_images_already_included_eV": 2.49}}], "agreement_of_the_functionals": {"shifts_whose_sign_they_agree_on": 6, "shifts_whose_sign_they_disagree_on": 0, "other_shifts_within_0.1_eV_of_zero_in_one_or_more": 1, "their_mean_span": "0.06 eV, or 12% of the shifts' mean size"}, "clean_face's_top_atoms'_binding_energies_in_r²SCAN_eV": ["Ge bonded to H, 2 Ge and Si, 0.0 Å deep: 33.85", "Si bonded to H and 3 Ge, 0.0 Å deep: 104.17", "Ge bonded to H, 2 Si and Ge, 0.0 Å deep: 33.84", "Ge bonded to H and 3 Si, 0.0 Å deep: 33.86", "Si bonded to H, Si and 2 Ge, 0.1 Å deep: 104.14", "Si bonded to H, 2 Si and Ge, 0.1 Å deep: 104.13", "Ge bonded to Si and 3 Ge, 1.2 Å deep: 33.63", "Si bonded to Si and 3 Ge, 1.3 Å deep: 103.95"], "structure": {"about": "In Å, with z along the outward normal. The atoms with lines are numbered, and the rest of the species and the slab's nearest atoms follow.", "cell_ang": [[11.067, 0.0, 0.0], [0.0, 11.067, 0.0], [0.0, 0.0, 24.0]], "atoms": ["Al1 0.00 0.00 0.00", "C2 -1.58 1.92 -0.80", "C3 1.36 1.01 1.00", "C4 -1.83 2.89 0.36", "C5 2.72 0.31 0.95", "Si6 -2.37 2.49 -2.45", "Ge7 0.67 -0.65 -2.30", "H 3.49 0.86 1.50", "H 2.67 -0.70 1.39", "H 3.08 0.18 -0.07", "H 1.46 2.03 0.60", "H 1.04 1.14 2.04", "H -1.47 3.89 0.10", "H -2.89 2.96 0.57", "H -1.31 2.57 1.27", "H -1.99 0.93 -0.58", "H -0.50 1.86 -1.03", "C -0.70 -2.50 1.26", "C -1.33 -1.15 0.88", "H -0.33 -3.03 0.37", "H 0.14 -2.38 1.94", "H -1.42 -3.17 1.75", "H -1.72 -0.65 1.78", "H -2.20 -1.32 0.23", "H -3.40 3.49 -2.05", "H 1.77 -1.74 -2.18", "Si -0.83 3.64 -3.82", "Ge -3.58 0.84 -3.70", "H -2.46 -3.27 -1.17", "H 3.11 2.45 -1.13", "Ge -0.90 -1.86 -3.71", "Ge 1.86 0.92 -3.76", "H 0.62 4.90 -1.10", "H -4.94 -0.76 -1.05", "Si -2.78 -2.82 -2.56", "Ge 1.02 4.53 -2.54", "Si 2.74 2.79 -2.53", "Ge -4.52 -1.09 -2.50"]}, "run_times": ["the ground state of a slab in VASP, in PBEsol and then r²SCAN, with its answer to a field (102 atoms): 619 s on 16 vCPUs (AMD EPYC).", "the ground state of a slab in VASP, in PBEsol and then r²SCAN and then HSE06 (102 atoms): 1,193 s on 16 vCPUs (AMD EPYC).", "a core hole of a slab in VASP, in PBEsol and then r²SCAN, 7 runs (102 atoms): 335 to 497 s each on 16 vCPUs (AMD EPYC).", "a core hole of a slab in VASP, in PBEsol and then r²SCAN and then HSE06, 7 runs (102 atoms): 654 to 1,356 s each on 16 vCPUs (AMD EPYC, Intel Xeon)."]}